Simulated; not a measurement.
{"formula": "Sn5As4S", "space_group": "I4/mmm", "property": "electric field gradients and quadrupole couplings", "method": {"name": "r²SCAN", "program": "dft", "known_error": "In our tests on 74 crystals, 83 quadrupole couplings of various elements lay typically 10% from the measured ones, and within 25% four times in five, though small ones can be far off."}, "notes": ["Spin–orbit coupling is left out, which can move the gradients at and beside Sn. In our tests it moved some heavy elements' by next to nothing, and Bi's in Bi₂Se₃ by over half."], "caution": "Some of these results are doubtful; see the notes after them.", "structure": {"cell": {"a": 4.062, "c": 28.93}, "sites": [["Sn", "2a", 0, 0, 0], ["Sn", "4e", 0, 0, 0.1998], ["Sn", "4e", 0, 0, 0.3989], ["As", "4e", 0, 0, 0.0996], ["As", "4e", 0, 0, 0.2999], ["S", "2b", 0, 0, 0.5]], "relaxed_in": "r²SCAN", "starting_structure": "a calculated one from the Alexandria database"}, "values": {"sites": null}, "ground_state": {"method": "r²SCAN", "program": "dft", "energy_above_hull_meV_per_atom": 52, "magnetic_order": "none"}, "notes_on_the_results": {"notes": ["The gradients are for atoms at rest. Vzz is the tensor's principal value of largest size, in 10²¹ V/m², and η its asymmetry. C_Q is the size of eQVzz/h, for ⁷⁵As, which has spin 3/2 and Q = +311 mb (Stone, IAEA, INDC(NDS)-0833, 2021). A site's number counts its element's sites in the structure's order. None is given as a value, since a gradient at As didn't settle.", "The gradient at As1 didn't settle, since its Vzz of about +0.58 changes by 0.20 on a coarser mesh of k-points.", "At As2, Vzz = −2.27 along c (towards a neighbouring Sn) and η = 0, so ⁷⁵As has C_Q = 17.1 MHz and its NQR line at 8.53 MHz.", "By Löwdin's projections, As2's p orbital along the axis of Vzz holds 1.22 electrons, and the two across it 1.20 each on average. These counts move charge from anions to cations, so they compare only between sites with like neighbours, and to about 0.03 electron. In our tests an imbalance of under 0.2 electron followed the gradient poorly.", "Vzz at other sites: Sn1 −17.7, Sn2 +1.28, Sn3 +7.19, S −0.40.", "At another element's site that isn't called unsure, a coarser mesh of k-points may change the gradient by up to a quarter, or by 0.04 × 10²¹ V/m² where it is small."]}, "run_times": {"this_property": ["r²SCAN single point with electric field gradients, 2 runs (10 atoms): 12 s (1,024 k-points) and 14 s (1,600 k-points) on 16 vCPUs (AMD EPYC).", "r²SCAN single point (10 atoms, 400 k-points): 20 s on 4 vCPUs (AMD EPYC).", "Together these used 8.3 vCPU-minutes."]}}